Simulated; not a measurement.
{"formula": "Li2HfTiRh2Sn2", "space_group": "P-4m2", "property": "refractive index and optical absorption", "method": {"name": "r²SCAN by independent particles, moved to HSE06's gap, without excitons, local fields, phonons or spin–orbit coupling", "program": "dft", "known_error": "In our tests on 54 crystals with direct gaps over 1.2 eV, it missed the refractive index measured below the gap by 3% on average, while Abbe numbers were about a quarter too high, and absorption near the edge was often only half the measured."}, "notes": ["The onsets share the error of HSE06's gap. In our tests on 13 compounds of Ru, Rh or Os without moments, to which it gave under 2.3 eV, HSE06's gap was always wider than the measured one, by 0.35 eV on average.", "Coordinates of k are in the reciprocal axes of the conventional cell.", "The remaining notes are on the crystal's structure and ground state.", "In an intermetallic compound, boride, carbide or silicide of a transition metal, the gap in r²SCAN can be too wide as well as too narrow."], "caution": "Some of these results are doubtful; see the notes after them.", "values": {"refractive_index_at_long_wavelengths": 4.07, "electronic_permittivity": 16.6, "refractive_index_at_589_nm": 6.17, "refractive_index_at_589_nm_by_polarisation": {"across c": 6.22, "along c": 6.07}, "birefringence_at_long_wavelengths": 0.021, "birefringence_at_589_nm": 0.156, "abbe_number": null, "onset_of_direct_absorption_at_1_per_μm_eV": 1.93, "onset_above_band_gap_eV": 0.3, "onset_of_direct_absorption_at_10_per_μm_eV": 2.04, "direct_absorption_at_589_nm_per_μm": 17, "efficiency_of_an_ideal_solar_cell_0.5_μm_thick_by_direct_absorption_percent": 20.5}, "structure": {"cell": {"a": 4.479, "c": 6.344}, "sites": [["Li", "2g", 0, 0.5, 0.2624], ["Hf", "1a", 0, 0, 0], ["Ti", "1c", 0.5, 0.5, 0.5], ["Rh", "2g", 0, 0.5, 0.7448], ["Sn", "1b", 0.5, 0.5, 0], ["Sn", "1d", 0, 0, 0.5]], "relaxed_in": "r²SCAN", "starting_structure": "a calculated one from the Open Quantum Materials Database"}, "ground_state": {"method": "r²SCAN", "program": "dft", "energy_above_hull_meV_per_atom": 0, "magnetic_order": "none"}, "notes_on_the_results": {"notes": ["Every transition is moved up by 0.33 eV, which makes the least direct gap 1.81 eV, as in HSE06. The band gap in HSE06 is 1.63 eV, and without phonons nothing is absorbed between the two.", "The transition across r²SCAN's least direct gap, at a point near k = (0.25, 0, 0), is forbidden or nearly so: its Kane energy 2|p|²/m is under 0.01 eV. The first transition at that point whose mean Kane energy is 1 eV or more lies 1.06 eV higher.", "The polarisations' onsets lie close together: their spread, from where one reaches 1 per μm to where all do, is 0.05 eV.", "Up to 9 eV, the mean ε₂, smoothed by 0.1 eV, has peaks of 27 at 2.4 eV, 20 at 4.4 eV and 20 at 5.0 eV.", "Light of 589 nm lies above the direct gap, so the index there is the real part of a complex one, which we haven't tested and which can change fast with the wavelength. The mean index doesn't rise from 656 nm to 486, where it is 5.35 and 4.87, so it has no Abbe number.", "Sunlight (AM1.5G) offers 24.6 mA/cm² above the band gap of 1.63 eV, of which a film 500 nm thick on a mirror, with no reflection at its front, absorbs 16.8 by direct transitions. With only the radiative loss of a perfect absorber with that gap, a film's efficiency would be 20.5%.", "Spin–orbit coupling, which is left out, narrows the least direct gap by 0.06 eV, and may move the onsets by as much."]}, "run_times": {"this_property": ["HSE06 single point with band energies (8 atoms, 108 k-points, bands at 7 k-points): 31 s on 16 vCPUs (Intel Xeon).", "r²SCAN single point with independent-particle optics (8 atoms, 150 k-points, 75-point k-mesh for the optics, 100 bands, k·p interpolation between the k-points): 69 s on 4 vCPUs (Intel Xeon).", "r²SCAN single point with independent-particle optics (8 atoms, 150 k-points, 1 k-point for the optics, 32 empty bands): 33 s on 4 vCPUs (Intel Xeon).", "Together these used 15 vCPU-minutes."]}}